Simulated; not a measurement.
{"formula": "C10H14N4S2", "space_group": "P2_1/c", "property": "refractive index and optical absorption", "method": {"name": "r²SCAN+rVV10 by independent particles, moved to HSE06's gap, without excitons, local fields, phonons or spin–orbit coupling", "program": "dft", "known_error": "In our tests on three crystals of molecules or rare-gas atoms the refractive index was 6 to 9% too high, partly because their relaxed cells are denser than the measured ones."}, "notes": ["Local fields, which are strong in a molecule or a molecular ion, would lower the index most along its bonds, and can halve the birefringence.", "The onsets rest on HSE06's gap, which is too narrow in such crystals, and leave out excitons, which lower a real edge and so take back much of that error, or reverse it. In our two tests, that gap lay 0.3 and 0.4 eV above the measured edge of absorption.", "Coordinates of k are in the reciprocal axes of the conventional cell.", "The remaining notes are on the crystal's structure and ground state.", "In a crystal of molecules, the gap in r²SCAN+rVV10 was typically 35 to 45% narrower than by G₀W₀ in our tests."], "structure": {"cell": {"a": 4.529, "b": 19.236, "c": 6.895, "beta": 105.05}, "sites": [["C", "4e", 0.0407, 0.1197, 0.3996], ["C", "4e", 0.1727, 0.6238, 0.4341], ["C", "4e", 0.1891, 0.5725, 0.143], ["C", "4e", 0.2546, 0.2067, 0.2011], ["C", "4e", 0.4354, 0.0314, 0.0426], ["H", "4e", 0.1451, 0.2568, 0.2091], ["H", "4e", 0.1975, 0.1337, 0.5407], ["H", "4e", 0.273, 0.5382, 0.0461], ["H", "4e", 0.3111, 0.2017, 0.0575], ["H", "4e", 0.2888, 0.0621, 0.9217], ["H", "4e", 0.3032, 0.0141, 0.1455], ["H", "4e", 0.4615, 0.203, 0.3238], ["N", "4e", 0.05, 0.1506, 0.2205], ["N", "4e", 0.3198, 0.5755, 0.3473], ["S", "4e", 0.247, 0.6438, 0.6794]], "relaxed_in": "r²SCAN+rVV10", "starting_structure": "a measured one from the Crystallography Open Database"}, "values": {"refractive_index_at_long_wavelengths": 1.8, "electronic_permittivity": 3.24, "refractive_index_at_589_nm": 1.85, "refractive_index_at_589_nm_by_polarisation": {"along a": 1.75, "along b": 1.76, "perpendicular to the ab plane": 2.02}, "birefringence_at_long_wavelengths": 0.234, "birefringence_at_589_nm": 0.274, "abbe_number": 22, "onset_of_direct_absorption_at_1_per_μm_eV": 4.45, "onset_above_band_gap_eV": 0.19, "onset_of_direct_absorption_at_10_per_μm_eV": 4.53, "direct_absorption_at_589_nm_per_μm": 0, "efficiency_of_an_ideal_solar_cell_0.5_μm_thick_by_direct_absorption_percent": 0.0}, "ground_state": {"method": "r²SCAN+rVV10", "program": "dft", "energy_above_hull_meV_per_atom": 176, "magnetic_order": "none"}, "notes_on_the_results": {"notes": ["Every transition is moved up by 0.79 eV, which makes the least direct gap 4.45 eV, as in HSE06. The band gap in HSE06 is 4.27 eV, and without phonons nothing is absorbed between the two.", "The transition across r²SCAN+rVV10's least direct gap, at a point near k = (0.03, 0, 0.06), is weak: its Kane energy 2|p|²/m is 0.43 eV, as a mean over polarisations. The first transition at that point whose mean Kane energy is 1 eV or more lies 0.45 eV higher. But absorption is strong just above that gap, so the transition across the least direct gap doesn't describe the edge.", "The polarisations' onsets lie close together: their spread, from where one reaches 1 per μm to where all do, is 0.07 eV.", "Up to 11 eV, the mean ε₂, smoothed by 0.1 eV, has peaks of 4.8 at 5.0 eV, 2.9 at 7.4 eV and 2.1 at 9.8 eV.", "The remaining notes are on the crystal's structure and ground state.", "Its volume ends 6% smaller than in the measured structure from which it began. The calculation leaves out thermal and zero-point expansion."]}, "run_times": {"this_property": ["HSE06 single point with band energies (60 atoms, 12 k-points, bands at 8 k-points): 27 s on 16 vCPUs (Intel Xeon).", "r²SCAN+rVV10 single point with independent-particle optics (60 atoms, 30 k-points, 229 bands, k·p interpolation between the k-points): 61 s on 16 vCPUs (Intel Xeon).", "r²SCAN+rVV10 single point with independent-particle optics (60 atoms, 30 k-points, 1 k-point for the optics, 90 empty bands): 36 s on 16 vCPUs (Intel Xeon).", "Together these used 33 vCPU-minutes."]}}